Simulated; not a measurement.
{"formula": "BaPd(SO4)2", "space_group": "C2/m", "property": "band gap under pressure", "method": {"name": "r²SCAN, from cells of slightly less and more volume with the shape and atoms relaxed, at 0 K", "program": "dft", "known_error": "In our tests of r²SCAN on nine mostly stiff crystals without moments, the gap's dE/d ln V was on average 1.0 eV from the measured one and its dE/dP 7 meV per GPa, though a soft crystal's error per GPa can be many times that."}, "notes": ["The remaining notes are on the crystal's structure and ground state.", "In our tests on compounds of Rh, Ir, Pd, Pt or Au with oxygen or a halogen, the gap in r²SCAN was typically 30 to 50% narrower than HSE06's, which may itself be too wide."], "caution": "Some of these results are doubtful; see the notes after them.", "structure": {"cell": {"a": 10.408, "b": 5.069, "c": 8.14, "beta": 118.7}, "sites": [["Ba", "2a", 0, 0, 0], ["Pd", "2c", 0, 0, 0.5], ["S", "4i", 0.406, 0, 0.232], ["O", "4i", 0.285, 0, 0.2724], ["O", "4i", 0.3637, 0, 0.0317], ["O", "8j", 0.0027, 0.2606, 0.314]], "relaxed_in": "r²SCAN", "starting_structure": "a calculated one from the Alexandria database"}, "values": {"gap_slope_with_pressure_meV_per_GPa": -19.9, "gap_slope_with_log_volume_eV": 0.42, "least_direct_gap_slope_with_log_volume_eV": 0.41, "hydrostatic_bulk_modulus_GPa": 21.2}, "ground_state": {"method": "r²SCAN", "program": "dft", "energy_above_hull_meV_per_atom": 25, "band_gap_eV": 1.62, "magnetic_order": "none"}, "notes_on_the_results": {"notes": ["With 2% less and more volume (steps of 0.02 in ln V), and the shape and atoms relaxed, the pressure changes by +0.44 and −0.41 GPa, which is a bulk modulus of 21.2 GPa. Each 1% of volume changes a by 1.02%, b by 0.01% and c by 0.33%, and the angles too.", "The r²SCAN gap changes by −8 meV when squeezed and by +9 meV when stretched, so dE/d ln V is 0.42 eV and dE/dP is −19.9 meV per GPa.", "The gap stays direct, so the least direct gap has nearly the same slope.", "A slope of under 1 eV in the volume is within the method's error, so even its sign is unsure."]}, "run_times": {"this_property": ["r²SCAN relaxation in a fixed cell, 7 runs (12 atoms, 200 k-points): from 16 s to 32 s (both of those: 6 steps) on 16 vCPUs (AMD EPYC), summing to 2.5 min.", "r²SCAN single point with band energies, 3 runs (12 atoms, 60 k-points): from 15 s (bands at 57 k-points) to 15 s (bands at 55 k-points) on 4 vCPUs (AMD EPYC), summing to 45 s.", "Together these used 44 vCPU-minutes."]}}